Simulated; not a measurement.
{"material": "amorphous Ga₂O₃", "defect": "Cu in place of Ga", "method": "These results are calculated by density functional theory, in the hybrid HSE06 unless a key names another functional. The film is modelled by 6 periodic cells, with no surface, which were chosen from 8 for a low energy and a wide gap. First the learned potential PET-MAD-S 1.6 quenched them from the melt at about 50 K/ps, with springs to keep hot anions from pairing. r²SCAN then aged each by keeping whichever of over 100 local disturbances lowered it, and r²SCAN+rVV10 relaxed it to zero stress. Plain r²SCAN then relaxed its atoms once more. Each site is a random Ga atom of a cell. The film only relaxes about the defect, and isn't melted or annealed with it, so an impurity that was there during growth may be bonded otherwise. Our plane-wave PAW DFT code relaxed each charge at fixed volume and spin, first in r²SCAN (500 eV) from distorted starts and from the neighbouring charges' structures, and then in HSE06 (450 eV) from the best of those, at the k-point (¼, ¼, ¼), with Γ too for the band edges. Spin–orbit coupling and zero-point motion are left out. Charged cells have Kumagai and Oba's correction, and vertical levels that of Gake et al., both in our own code, with the film's dielectric constants from perturbation theory in r²SCAN, at Γ in one to three of its cells.", "known_error": "In our tests, mostly on vacancies, H and main-group guests in oxides and nitrides, a site's thermodynamic level in HSE06 moved by 0.05 eV in VASP at the same structures (root mean square), by 0.2 in a cell four times as large, and by 0.2 with 60% more starts, which moved a mean of six sites by 0.1. Most hardly moved, and a few by 1 eV or more. Those starts moved HSE06's vertical levels by 0.4 eV, and formation energies in both HSE06 and r²SCAN by 0.2, apart from two sites in Si₃N₄. Where we compared them, HSE06's gaps of such cells lay from about 1.5 eV under measured ones (SiO₂ and AlN) to about 1 over (Nb₂O₅), so whether a level near an edge is in a real film's gap isn't settled.", "check_against_measurements": "In HSE06, eleven vertical levels in amorphous oxides were 0.9 eV from measured absorption, photoemission and detrapping energies (root mean square), which misses our bar of 0.6, though an absorption also has the attraction that these leave out. The error in a change was 1.2 eV, against 2.1 for predicting none. HSE06's thermodynamic levels in two silicate glasses failed against redox potentials in melts: under 80% of pairs were in order, and changes were worse than predicting none. A melt compensates each charge and these cells don't, and the errors follow the defect's charge, by about 1 eV for each unit.", "definitions": "A level is the Fermi level at which two relaxed charges are equal in energy, whatever barrier lies between them. A vertical level keeps the atoms of its first charge, and has no attraction between electron and hole. Each method's edges are its own highest filled and lowest empty levels of the same cell with nothing added. They can be tail states, and they and the film's own traps can lie on the miscoordinated atoms that a fast quench leaves. U is the level at which a charge gains an electron less that at which it loses one. It is given only at sites where every carrier is on or beside the defect, and the spin on the Cu changes in both steps with no bond between anions made or broken, so its mean needn't be the difference of the mean levels. A carrier counts as spread if under about half of it lies in a sphere of 15 atoms' volume. So small a cell can't hold a shallow, hydrogen-like state. A state with no unpaired electron is spin-restricted. Each method has its own state of each charge, which is the lowest that it found, except that one with a spread carrier has to be 0.7 eV lower to count, and one with a carrier trapped elsewhere 0.5 eV. Charges that weren't tried can be lower, as the film itself can trap further carriers. A bond is any contact within 0.45 Å of the covalent radii's sum that no third atom bridges at over 80°. Formation energies have the Fermi level at the method's own valence edge, and exchange atoms with fcc Cu and α-Ga. They leave out what the glass itself gained, where undoing the defect shows a gain. If the Cu held all the change, its formal valence would be the charge plus 3. An atom's spin or share is that in its Voronoi cell.", "charges_tried": ["+1", "0", "−1", "−2"], "site": "1 of 6", "place_angstrom": [11.17, 5.56, 0.23], "bonds_of_the_Ga_that_was_there_in_r2scan": "O at 1.87, O at 1.88, O at 1.89, O at 1.90, O at 2.10 Å", "the_host_cells_atoms_by_number_of_bonds_in_r2scan": {"Ga": {"4": 16, "5": 20, "6": 6}, "O": {"2": 1, "3": 50, "4": 12}}, "structure_before_relaxing_made_from_the_r2scan_host": {"lattice_angstrom": [[11.111, 0.098, 0.059], [0.102, 10.433, 0.263], [0.052, 0.265, 10.515]], "positions_angstrom": {"Ga1": [1.2, 8.9, 10.68], "Ga2": [6.72, 6.31, 1.29], "Ga3": [4.69, 10.46, 4.02], "Ga4": [2.4, 1.36, 5.32], "Ga5": [0.75, 6.71, 3.29], "Ga6": [3.93, 7.1, 3.35], "Ga7": [7.64, 6.76, 4.57], "Ga8": [7.87, 10.58, 6.47], "Ga9": [4.87, 10.24, 7.3], "Ga10": [8.64, 5.41, 9.49], "Ga11": [9.61, 8.95, 4.11], "Ga12": [8.02, 1.93, 9.23], "Ga13": [0.39, 2.63, 6.72], "Ga14": [7.77, 4.08, 3.4], "Ga15": [0.97, 6.97, 7.98], "Ga16": [3.79, 9.96, 0.9], "Ga17": [10.51, 0.43, 1.22], "Ga18": [8.23, 3.24, 6.55], "Ga19": [3.12, 8.26, 6.11], "Ga20": [4.16, 3.68, 3.56], "Ga21": [2.59, 4.76, 1.36], "Ga22": [6.22, 7.37, 7.66], "Ga23": [4.3, 7.14, -0.04], "Ga24": [2.93, 4.66, 9.01], "Ga25": [0.08, 9.61, 6.34], "Ga26": [8.02, 1.29, 3.11], "Ga27": [6.53, 9.09, 2.54], "Ga28": [5.93, 2.19, 5.08], "Ga29": [2.01, 1.66, 2.13], "Ga30": [10.14, 5.52, 5.84], "Ga31": [9.03, 7.78, 7.33], "Ga32": [10.0, 10.26, 9.36], "Ga33": [2.04, 0.91, 8.44], "Ga34": [4.84, 1.81, 9.4], "Ga35": [6.63, 9.51, 9.96], "Ga36": [2.34, 5.07, 5.67], "Ga37": [6.11, 4.3, 9.17], "Ga38": [0.19, 2.93, 9.98], "Ga39": [1.76, 9.59, 3.54], "Ga40": [5.45, 4.99, 6.27], "Ga41": [9.3, 7.79, 1.32], "O42": [0.67, 5.65, 4.84], "O43": [8.42, 4.74, 5.06], "O44": [9.87, 1.63, 9.94], "O45": [1.35, 1.06, 3.73], "O46": [4.57, 8.45, 7.22], "O47": [9.44, 6.3, 0.33], "O48": [6.98, 5.29, 10.53], "O49": [6.32, 3.35, 6.48], "O50": [10.19, 9.11, 7.94], "O51": [9.38, 10.47, 2.79], "O52": [3.31, 0.21, 2.27], "O53": [7.96, 6.62, 8.27], "O54": [5.05, 6.97, 1.65], "O55": [0.92, 10.22, 9.39], "O56": [5.86, 0.36, 5.68], "O57": [6.41, 2.52, 10.02], "O58": [6.35, 0.44, 2.95], "O59": [6.27, 6.57, 5.77], "O60": [1.62, 4.32, 10.32], "O61": [8.36, 1.51, 7.41], "O62": [7.78, 8.47, 3.81], "O63": [10.22, 7.58, 2.89], "O64": [8.16, 10.44, 9.82], "O65": [10.25, 4.5, 9.85], "O66": [0.38, 8.89, 4.62], "O67": [3.64, 5.74, 10.38], "O68": [8.52, 2.85, 2.34], "O69": [0.92, 5.52, 1.83], "O70": [4.03, 4.3, 5.38], "O71": [4.33, 3.49, 8.84], "O72": [3.28, 6.74, 5.17], "O73": [3.1, 8.75, 10.64], "O74": [2.18, 5.53, 7.55], "O75": [7.44, 8.9, 7.27], "O76": [5.54, 0.32, 8.58], "O77": [3.28, 0.93, 7.07], "O78": [2.23, 7.81, 2.95], "O79": [1.09, 9.78, 1.73], "O80": [7.93, 3.86, 8.5], "O81": [5.6, 9.77, 0.94], "O82": [10.49, 6.39, 7.51], "O83": [9.42, 10.05, 5.62], "O84": [0.97, 7.19, 9.83], "O85": [3.13, 3.08, 2.04], "O86": [3.21, 1.14, 9.99], "O87": [0.48, 1.89, 1.13], "O88": [9.24, 7.21, 5.5], "O89": [3.11, 9.82, 5.07], "O90": [5.81, 7.92, 9.49], "O91": [5.99, 3.47, 3.66], "O92": [4.11, 1.82, 4.41], "O93": [7.49, 8.07, 1.14], "O94": [7.46, 5.83, 2.9], "O95": [3.5, 5.32, 2.93], "O96": [1.15, 2.55, 8.43], "O97": [0.75, 0.82, 6.42], "O98": [10.28, 9.09, 0.47], "O99": [5.37, 5.64, 8.01], "O100": [1.76, 3.19, 5.65], "O101": [7.83, 1.84, 4.92], "O102": [1.56, 8.43, 7.06], "O103": [5.03, 8.63, 3.61], "O104": [10.06, 3.75, 6.6], "Cu105": [11.17, 5.56, 0.23]}}, "gap_in_hse06_ev": 3.86, "gap_in_r2scan_ev": 2.68, "levels": [{"charges": "+1/0", "above_valence_edge_in_hse06_ev": 0.38, "below_conduction_edge_in_hse06_ev": 3.48, "above_valence_edge_in_r2scan_ev": -0.08, "notes_on_hse06": ["Here the spin changes on the atoms beside the Cu, and hardly on the Cu itself."]}, {"charges": "0/−1", "above_valence_edge_in_hse06_ev": 1.68, "below_conduction_edge_in_hse06_ev": 2.18, "above_valence_edge_in_r2scan_ev": 1.37}, {"charges": "−1/−2", "above_valence_edge_in_hse06_ev": 4.1, "below_conduction_edge_in_hse06_ev": -0.24, "above_valence_edge_in_r2scan_ev": 3.18, "notes_on_hse06": ["Here it lies above the conduction edge, so charge −2 is at best metastable."]}], "vertical_levels": [{"from_charge": "+1", "to_charge": "0", "above_valence_edge_in_hse06_ev": 2.08, "below_conduction_edge_in_hse06_ev": 1.78}, {"from_charge": "0", "to_charge": "−1", "above_valence_edge_in_hse06_ev": 2.89, "below_conduction_edge_in_hse06_ev": 0.97}, {"from_charge": "−1", "to_charge": "0", "above_valence_edge_in_hse06_ev": 0.52, "below_conduction_edge_in_hse06_ev": 3.34}, {"from_charge": "−2", "to_charge": "−1", "above_valence_edge_in_hse06_ev": 2.14, "below_conduction_edge_in_hse06_ev": 1.73}], "u_by_charge_in_hse06_ev": {"−1": 2.42}, "states_in_hse06": [{"charge": "+1", "unpaired_electrons": 1, "carriers": "on or beside the defect", "lowest_of_the_charges_tried_at_fermi_levels": "below 0.38 eV", "formation_energy_in_r2scan_ev": 4.17, "correction_included_in_hse06_ev": 0.15, "bonds_of_the_added_Cu": "O at 1.77, O at 1.80, O at 1.83, O at 1.86 Å", "atoms_with_most_spin": [{"atom": "O84", "spin": 0.89, "from_the_added_atom_angstrom": 2.5, "bonds": "Ga at 1.92, Ga at 2.01 Å"}], "other_minima": [{"uncorrected_energy_over_this_in_hse06_ev": -0.12, "unpaired_electrons": 1, "carriers": "some trapped elsewhere in the film"}, {"uncorrected_energy_over_this_in_hse06_ev": -0.12, "unpaired_electrons": 3, "carriers": "some trapped elsewhere in the film"}, {"uncorrected_energy_over_this_in_hse06_ev": 0.18, "unpaired_electrons": 3, "carriers": "some trapped elsewhere in the film"}, {"uncorrected_energy_over_this_in_hse06_ev": 0.55, "unpaired_electrons": 3}], "unpaired_electrons_tried_in_either_method": [1, 3], "starts": {"HSE06": 6, "r²SCAN": 17}, "largest_force_ev_per_angstrom": 0.013, "relaxed_positions_of_atoms_that_moved_over_0.15_angstrom": {"Ga17": [10.45, 0.66, 1.36], "Ga41": [9.35, 7.58, 1.33], "O47": [9.48, 5.93, 0.55], "O65": [10.29, 4.45, 9.69], "O67": [3.46, 5.84, 10.35], "O79": [0.91, 9.85, 1.78], "O98": [10.35, 8.68, 0.29], "Cu105": [11.09, 5.13, 0.41]}}, {"charge": "0", "unpaired_electrons": 0, "carriers": "on or beside the defect", "lowest_of_the_charges_tried_at_fermi_levels": "above 0.38 eV and below 1.68 eV", "formation_energy_in_r2scan_ev": 4.09, "bonds_of_the_added_Cu": "O at 1.78, O at 1.82, O at 1.86, O at 1.86, O at 2.27 Å", "other_minima": [{"uncorrected_energy_over_this_in_hse06_ev": 0.23, "unpaired_electrons": 2}], "unpaired_electrons_tried_in_either_method": [0, 2], "starts": {"HSE06": 4, "r²SCAN": 13}, "largest_force_ev_per_angstrom": 0.007, "relaxed_positions_of_atoms_that_moved_over_0.15_angstrom": {"O47": [9.52, 6.07, 0.46], "O65": [10.29, 4.49, 9.7], "Cu105": [11.13, 5.24, 0.34]}}, {"charge": "−1", "unpaired_electrons": 1, "carriers": "on or beside the defect", "lowest_of_the_charges_tried_at_fermi_levels": "above 1.68 eV", "formation_energy_in_r2scan_ev": 5.46, "correction_included_in_hse06_ev": 0.16, "bonds_of_the_added_Cu": "O at 1.89, O at 1.92, O at 1.94, O at 2.07, O at 2.22 Å", "atoms_with_most_spin": [{"atom": "Cu105", "spin": 0.73}], "unpaired_electrons_tried_in_either_method": [1], "starts": {"HSE06": 1, "r²SCAN": 12}, "largest_force_ev_per_angstrom": 0.024, "relaxed_positions_of_atoms_that_moved_over_0.15_angstrom": {"O47": [9.35, 6.15, 0.44], "O65": [10.23, 4.45, 9.69], "Cu105": [11.1, 5.33, 0.36]}}, {"charge": "−2", "unpaired_electrons": 0, "carriers": "on or beside the defect", "formation_energy_in_r2scan_ev": 8.65, "correction_included_in_hse06_ev": 0.59, "bonds_of_the_added_Cu": "O at 1.87, O at 1.95, O at 2.20 Å", "other_minima": [{"uncorrected_energy_over_this_in_hse06_ev": 0.79, "unpaired_electrons": 2, "carriers": "some away from the defect"}], "unpaired_electrons_tried_in_either_method": [0, 2], "starts": {"HSE06": 2, "r²SCAN": 11}, "largest_force_ev_per_angstrom": 0.016, "relaxed_positions_of_atoms_that_moved_over_0.15_angstrom": {"Ga1": [1.36, 8.82, 10.7], "Ga2": [7.04, 6.31, 1.17], "Ga8": [7.84, 10.72, 6.4], "Ga10": [9.1, 5.57, 9.05], "Ga12": [8.13, 1.8, 9.24], "Ga15": [0.93, 6.9, 8.17], "Ga18": [8.17, 3.39, 6.59], "Ga23": [4.55, 6.99, 0.12], "Ga31": [8.85, 8.04, 7.19], "Ga32": [10.15, 10.18, 9.36], "Ga34": [4.99, 1.89, 9.44], "Ga37": [6.22, 4.46, 9.14], "Ga38": [0.31, 3.05, 10.04], "Ga41": [9.42, 7.65, 1.18], "O42": [0.67, 5.72, 4.99], "O47": [8.83, 6.14, 0.32], "O48": [6.13, 5.49, 10.63], "O53": [7.95, 6.86, 8.23], "O54": [5.34, 7.2, 1.79], "O57": [6.63, 2.58, 9.94], "O60": [1.88, 4.05, 10.33], "O64": [8.24, 10.34, 9.62], "O65": [10.09, 4.33, 9.99], "O67": [3.42, 5.93, 10.42], "O69": [0.91, 5.35, 2.15], "O71": [4.48, 3.55, 8.87], "O73": [3.26, 8.69, 10.75], "O75": [7.29, 9.04, 7.14], "O80": [7.93, 4.21, 8.35], "O81": [5.69, 9.9, 0.95], "O82": [10.44, 6.19, 7.74], "O84": [0.86, 7.25, 9.93], "O93": [7.61, 8.21, 1.14], "O95": [3.66, 5.41, 2.78], "O102": [1.46, 8.27, 7.0], "Cu105": [10.59, 5.05, 1.07]}}]}